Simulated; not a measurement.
{"guest": "In", "face": "NiAl(110)", "about": "In in place of Ni, from the face inwards. That bears on whether it gathers at the face of a growing film of NiAl, or is buried in it. The face was cut from the crystal with a = 2.88 Å, with Al and Ni outermost.", "method": "Plane-wave PAW DFT in VASP 6.6.1, with its usual datasets at 450 eV. rev-vdW-DF2 made the structures, from the proposals of the learned potential PET-MAD. RPBE, BEEF-vdW and r²SCAN+rVV10 are single points on those, with all lengths scaled to each one's own lattice. The face is an ideal one, in a small cell with no other defect, and energies are electronic unless they say otherwise. The slab is Al36Ni36, 10.3 Å thick with its lowest 24 atoms held, in a cell of 0.70 nm² by 23.7 Å. Its k-mesh is 3×3 for structures and 4×4 shifted for energies, which are extrapolated from a Gaussian smearing of 0.2 eV, and have a dipole correction. The slab's runs have no spin, and each state was tested for a magnet from one start in rev-vdW-DF2. Against rev-vdW-DF2's, lengths are +1.3% in RPBE, +0.7% in BEEF-vdW, -0.7% in r²SCAN+rVV10. The guest is counted from InH3 less 3/2 H2, in the gas, and the atom that it replaces from ferromagnetic solid Ni, which needn't be in equilibrium with this compound.", "search": "One Ni atom was replaced in each of 3 of its planes. At each site, PET-MAD relaxed 32 starts up to 1.5 Å off the site, and DFT the lowest one or two that stayed within 2.4 Å of it and left the other atoms on theirs. Any structure in which whole planes of the film had slid was set aside, even if lower, since these values are for the unfaulted film. The guest may be lower between the atoms, on top of the face, or where a neighbour has filled the site, none of which is sought here, and nor is any barrier.", "known_errors": ["Our check against measurements, mostly quoted ones, had only lone atoms in pure metals, with no halogen and only two on a lattice site. It added the interstitials' zero-point energies. For the deepest H's energy against the enthalpy of solution in the bulk, in 14 cases (H), rev-vdW-DF2 was off by a mean 0.11 eV (24% of their mean size), and by 21% in the changes between them, which met our mark. The first figure is 42% in RPBE, 52% in BEEF-vdW and 23% in r²SCAN+rVV10. For the face's state against the deepest, beside the enthalpy of segregation, in 15 cases (C, S, Si and H), rev-vdW-DF2 was off by a mean 0.29 eV (23% of their mean size), and by 56% in the changes between them, which missed our mark. The first figure is 25% in RPBE, 25% in BEEF-vdW and 30% in r²SCAN+rVV10. Those on a lattice site were off by 0.70 eV (50%) and 0.75 eV (79%), against measurements that we had marked beforehand as weak.", "In random samples, the differences between a case's states and tops moved by a mean 0.01 eV (1% of their mean size) and at most 0.10 eV, in 174 cases, with two more k-points each way in rev-vdW-DF2. Lone atoms' formation energies then moved by a mean 0.01 eV (1% of their mean size) and at most 0.14 eV, in 171 cases. The Bader charges' grid wasn't tested.", "Our DFT code, a second code with its own datasets, differed on the energies between states and tops by a mean 0.02 eV (1% of their mean size) and at most 0.14 eV, in 122 cases, and in r²SCAN+rVV10 by a mean 0.02 eV (1% of their mean size) and at most 0.15 eV, in 122 cases. It didn't repeat the formation energies.", "On lattice sites, a larger slab moved those differences in rev-vdW-DF2 by a mean 0.11 eV (13% of their mean size) and at most 0.53 eV, in 18 cases, and the formation energies by a mean 0.09 eV (5% of their mean size) and at most 0.59 eV, in 20 cases.", "Between the atoms, a larger slab moved those differences in rev-vdW-DF2 by a mean 0.08 eV (4% of their mean size) and at most 0.37 eV, in 9 cases, and the formation energies by a mean 0.05 eV (4% of their mean size) and at most 0.20 eV, in 9 cases.", "With three times the starts, on the same potential, 1 of 119 states and 1 of 15 tops were new or over 0.05 eV lower."], "sites": [{"site_under_the_outermost_atoms_Å": 0.2, "the_guest_lies": "beside or over the vacancy, rather than in it", "formation_energy_eV": {"rev-vdW-DF2": -1.79, "RPBE": -1.38, "BEEF-vdW": -1.63, "r²SCAN+rVV10": -1.81, "range": "0.43 eV, 26% of their mean size", "signs": "agree"}, "energy_over_that_at_4.2_Å_eV": {"rev-vdW-DF2": -2.94, "RPBE": -2.87, "BEEF-vdW": -2.94, "r²SCAN+rVV10": -3.08, "range": "0.21 eV, 7% of their mean size", "signs": "agree"}, "in_rev-vdW-DF2": {"move_off_the_site_Å": 1.24, "height_over_the_clean_face's_outermost_atoms_Å": 1.04, "nearest_neighbours_Å": {"Al": [2.8, 2.81, 2.83, 2.83, 3.41, 3.42], "Ni": [3.07, 3.09]}, "bader_charge_e": -0.27, "largest_move_of_a_film_atom_Å": 0.13, "it_and_its_neighbours_Å": "In 0.00 0.00 1.04; Al 1.50 2.10 -0.04; Al -1.50 -2.11 -0.04; Al -2.52 0.67 -0.05; Al 2.52 -0.69 -0.05; Ni -0.95 2.67 -0.14; Ni 0.96 -2.69 -0.14; Al -0.47 1.31 -2.07; Al 0.47 -1.33 -2.07"}}, {"site_under_the_outermost_atoms_Å": 2.1, "the_guest_lies": "in the site", "formation_energy_eV": {"rev-vdW-DF2": 0.54, "RPBE": 0.97, "BEEF-vdW": 0.76, "r²SCAN+rVV10": 0.68, "range": "0.43 eV, 58% of their mean size", "signs": "agree"}, "energy_over_that_at_4.2_Å_eV": {"rev-vdW-DF2": -0.61, "RPBE": -0.52, "BEEF-vdW": -0.55, "r²SCAN+rVV10": -0.59, "range": "0.09 eV, 16% of their mean size", "signs": "agree"}, "in_rev-vdW-DF2": {"move_off_the_site_Å": 0.25, "height_over_the_clean_face's_outermost_atoms_Å": -1.89, "nearest_neighbours_Å": {"Al": [2.64, 2.64, 2.68, 2.68, 2.79, 2.79, 2.8, 2.8], "Ni": [2.67, 2.68, 2.85, 2.85, 3.02, 3.02]}, "bader_charge_e": -0.64, "largest_move_of_a_film_atom_Å": 0.46, "it_and_its_neighbours_Å": "In 0.00 0.00 -1.89; Al -1.50 -2.16 -2.10; Al 1.50 2.17 -2.10; Ni 1.90 0.68 -0.13; Ni -1.90 -0.68 -0.13; Al 2.57 -0.71 -2.10; Al -2.57 0.71 -2.09; Al 0.50 -1.41 -4.24; Al -0.50 1.41 -4.24; Al 0.52 -1.46 0.44; Al -0.53 1.46 0.44; Ni 0.96 -2.67 -2.13; Ni -0.96 2.68 -2.13; Ni -1.92 -0.67 -4.13; Ni 1.92 0.68 -4.13"}}, {"site_under_the_outermost_atoms_Å": 4.2, "the_guest_lies": "in the site", "formation_energy_eV": {"rev-vdW-DF2": 1.14, "RPBE": 1.49, "BEEF-vdW": 1.31, "r²SCAN+rVV10": 1.27, "range": "0.35 eV, 27% of their mean size", "signs": "agree"}, "in_rev-vdW-DF2": {"move_off_the_site_Å": 0.11, "height_over_the_clean_face's_outermost_atoms_Å": -4.05, "nearest_neighbours_Å": {"Al": [2.64, 2.64, 2.68, 2.68, 2.7, 2.7, 2.7, 2.7], "Ni": [2.79, 2.79, 2.85, 2.85, 2.92, 2.92]}, "bader_charge_e": -0.87, "largest_move_of_a_film_atom_Å": 0.3, "it_and_its_neighbours_Å": "In 0.00 0.00 -4.05; Al -1.49 -2.18 -4.12; Al 1.49 2.18 -4.12; Al 2.58 -0.73 -4.13; Al -2.58 0.73 -4.13; Al 0.52 -1.46 -1.85; Al -0.52 1.46 -1.85; Al 0.51 -1.44 -6.28; Al -0.51 1.44 -6.28; Ni 1.89 0.66 -2.11; Ni -1.89 -0.66 -2.11; Ni 0.97 -2.68 -4.07; Ni -0.97 2.68 -4.07; Ni 1.90 0.67 -6.16; Ni -1.90 -0.67 -6.16"}}], "doubts": ["Some of these results are doubtful; see the notes after them."], "notes_on_the_results": {"doubts": ["The state at 2.1 Å isn't the lowest that was found. A structure with one of the film's atoms moved by over 1.5 Å lies 1.03 eV lower, in rev-vdW-DF2 on the structures' mesh, and such structures weren't sought for themselves."]}, "run_times": ["rev-vdW-DF2 single points on a crystal at several volumes in VASP, 2 runs (1 to 2 atoms): 356 to 381 s each on 16 vCPUs (AMD EPYC).", "RPBE single points on a crystal at several volumes in VASP, 2 runs (1 to 2 atoms): 28 to 41 s each on 16 vCPUs (AMD EPYC).", "BEEF-vdW single points on a crystal at several volumes in VASP, 2 runs (1 to 2 atoms): 380 to 385 s each on 16 vCPUs (AMD EPYC).", "r²SCAN+rVV10 single points on a crystal at several volumes in VASP, 2 runs (1 to 2 atoms): 86 to 106 s each on 16 vCPUs (AMD EPYC).", "a search with the learned potential PET-MAD, 4 runs (72 atoms): 53 to 77 s each on 16 vCPUs (AMD EPYC).", "rev-vdW-DF2 relaxation of a slab in VASP, with the learned potential PET-MAD choosing the steps, 6 runs (72 atoms): 704 to 1,064 s each on 16 vCPUs (AMD EPYC, Intel Xeon).", "rev-vdW-DF2 single point on a slab in VASP, with Bader's charges by critic2, 4 runs (72 atoms): 441 to 652 s each on 16 vCPUs (AMD EPYC, Intel Xeon).", "RPBE, BEEF-vdW and r²SCAN+rVV10 single points on a slab in VASP, 4 runs (72 atoms): 1,939 to 2,719 s each on 16 vCPUs (AMD EPYC).", "rev-vdW-DF2 test for spin in VASP, 4 runs (72 atoms): 1,270 to 2,106 s each on 16 vCPUs (AMD EPYC, Intel Xeon).", "rev-vdW-DF2 relaxation of a molecule, and its single points in four functionals, in VASP, 2 runs (2 to 4 atoms): 132 to 344 s each on 16 vCPUs (AMD EPYC)."]}